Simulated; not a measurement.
{"formula": "Cs3PdH5", "space_group": "P4/mbm", "property": "lattice thermal conductivity", "of": {"temperature_K": 600}, "method": {"name": "the phonons' Boltzmann equation with three-phonon, four-phonon and isotope scattering, and wave-like tunnelling between branches, on forces from r²SCAN", "program": "The DFT code, phono3py 4.13 and FourPhonon 1.3, with our own scripts for the force constants", "known_error": "In our tests near 300 K, some in PBEsol, crystals that were too anharmonic for this method or had imaginary modes came out at 0.3 to 4 times the measured value."}, "notes": ["The crystal is taken as perfectly ordered, and any mixing of its elements on one kind of site, as in a solid solution, would usually lower the conductivity, and greatly if their masses differ widely.", "An element's sites are numbered in the order in which the structure lists them.", "Wavevectors q are in the reciprocal axes of the conventional cell.", "The remaining notes are on the crystal's structure and ground state.", "The gap in r²SCAN is typically 20 to 30% too narrow, by our tests."], "caution": "Some of these results are doubtful; see the notes after them.", "structure": {"cell": {"a": 8.14, "c": 6.316}, "sites": [["Cs", "2a", 0, 0, 0], ["Cs", "4h", 0.1838, 0.6838, 0.5], ["Pd", "2d", 0, 0.5, 0], ["H", "2b", 0, 0, 0.5], ["H", "8k", 0.3974, 0.8974, 0.1823]], "relaxed_in": "r²SCAN", "starting_structure": "a calculated one from the Materials Project"}, "values": {"conductivity_W_per_m_K": null}, "ground_state": {"method": "r²SCAN", "program": "dft", "energy_above_hull_meV_per_atom": 0, "magnetic_order": "none"}, "notes_on_the_results": {"notes": ["The conductivity isn't settled, since in displacements as large as thermal motion's at 600 K the cubic forces are 37.6% of the harmonic ones, and we trust force constants of the lattice at rest only up to 30%. The fitted force constants give no imaginary phonon.", "Its phonons' widths are on average 68.6% of their frequencies, counting none as over 100%, where we trust this perturbation theory only up to 8%. Without four-phonon scattering, whose calculated rates are unsure once they are so high, the mean width would be 36.7%. The solution itself came to 0.66 W/(m K), as a mean over directions. That and the figures below may be far off, and count as no values. In our tests, crystals that were too anharmonic mostly came out at 0.4 to 0.9 times their measured conductivities, but CuI at 4 times. The force constants were fitted to the forces in 66 randomly displaced supercells, with Born charges found by perturbation theory with r²SCAN.", "By direction, the solution came to 0.54 W/(m K) in the plane of a and b, and 0.90 along c.", "The heat capacity is 1.48 MJ/(m³ K). In displacements as large as classical thermal motion's, the cubic forces are 38% of the harmonic ones. The strongest bonds set that figure, which says little of a loosely held atom. Over all the modes, most of which carry little heat, the phonons' widths are on average 68.6% of their frequencies, and would be 36.7% without four-phonon scattering. Four-phonon collisions make 37% of the scattering of those that carry the heat.", "Half of the heat is carried by phonons below 74 cm⁻¹, and nine tenths below 651, in a spectrum that reaches 1869 and whose widest gap runs from 763 to 1489. Half is carried by free paths of over 0.12 nm, in modes that hold 17% of the heat capacity. Half is carried by phonons that are faster than 1.1 km/s, and half by those that live longer than 0.18 ps. These medians follow whichever modes still carry the heat, so more scattering can raise them.", "By frequency, in steps of 100 cm⁻¹ from zero, the shares of the heat are 62, 0, 0, 0, 14, 8 and 12%, with 3% above 700. By branch, counted from the lowest at each wavevector, the first 6 carry 1, 9, 3, 1, 1 and 1%, and the other 48 together 83%.", "These are the 8 modes with the largest shares of the heat on this mesh of 441 wavevectors, each with its number of equivalent wavevectors, its frequency, speed and lifetime, and their joint share: branch 2 at q = (1/7, 0, 0), ×4, 9 cm⁻¹, 1.6 km/s, 4.4 ps, 6.9%; branch 32 at q = (1/7, 0, 1/9), ×8, 463 cm⁻¹, 13 km/s, 0.01 ps, 1.5%; branch 31 at q = (2/7, 1/7, 1/9), ×16, 442 cm⁻¹, 8.3 km/s, 0.02 ps, 1.3%; branch 31 at q = (3/7, 1/7, 1/9), ×16, 442 cm⁻¹, 7.0 km/s, 0.02 ps, 0.9%; branch 3 at q = (0, 0, 1/9), ×2, 15 cm⁻¹, 2.5 km/s, 0.38 ps, 0.8%; branch 32 at q = (2/7, 1/7, 1/9), ×16, 449 cm⁻¹, 6.8 km/s, 0.01 ps, 0.7%; branch 31 at q = (2/7, 1/7, 2/9), ×16, 495 cm⁻¹, 9.3 km/s, 0.01 ps, 0.7%; branch 31 at q = (3/7, 2/7, 1/9), ×16, 440 cm⁻¹, 6.5 km/s, 0.01 ps, 0.7%. The modes nearest Γ also stand for the longer waves that the mesh misses, so their shares, and those of the lowest frequencies, depend on the mesh. The four-phonon rates are sampled at random, so the lifetime and share of a mode that is scattered mostly that way can be far off.", "It would be 5% higher without four-phonon scattering, the same with one isotope of each element, and the same by relaxation times. Tunnelling between modes gives 96% of it, or 0.64 W/(m K), which is left out of the shares of the heat above. In grains of 100 nm, whose walls scatter every phonon, it is 0.66 W/(m K), or 100% as much. That includes 0.64 W/(m K) of tunnelling, which was calculated again with the walls' scattering added to the modes' widths. Of the heat in those grains, tunnelling aside, half is carried below 75 cm⁻¹ and nine tenths below 653, and the lowest three branches carry 13%. With tunnelling, the conductivity within such a grain is 0.54 W/(m K) along a, 0.54 along b and 0.90 along c. Tunnelling isn't calculated again for the mean values without four-phonon scattering and with one isotope of each element, but is held at 0.64 W/(m K).", "By the fitted force constants, the lowest optical mode at Γ is 29 cm⁻¹, moving the atoms mostly perpendicular to c, with 93% of its kinetic energy on Cs (76% on Cs1 and 17% on Cs2); and the lowest mode of the waves that double the cell, at Z, is 3 cm⁻¹, with 90% of its kinetic energy on Cs (52% on Cs1 and 37% on Cs2). Under 40 cm⁻¹ the fit can be off by tens of cm⁻¹, and can hide a weak instability. A mode can be low because its atoms are heavy, so these shares needn't show which atom is held most loosely.", "At 600 K its phonons are strongly damped. Heat then also shifts their frequencies, which is left out, and can change the value by a third or more. Hydrogen's zero-point motion is large, and its effect on the force constants is left out. In our test, r²SCAN gave LiH 1.5 times its measured conductivity, and NaH 3 times a pressed pellet's.", "Its harmonic spectrum, by frozen waves, leaves it unsettled whether any mode is imaginary. The lowest came out at 1i cm⁻¹ at Z."]}, "run_times": {"this_property": ["Drawing of randomly displaced supercells: 1 s on 4 vCPUs (Intel Xeon).", "r²SCAN single point, 70 runs: from 9 s (54 atoms, 6 k-points) to 42 s (90 atoms, 12 k-points) on 16 vCPUs, summing to 20 min.", "r²SCAN DFPT permittivity and Born charges with their ground state (18 atoms, 48 k-points, further k-points of its own for the field's response): 9 s on 16 vCPUs (AMD EPYC).", "phono3py and FourPhonon, phonon Boltzmann transport with three-phonon scattering and randomly sampled four-phonon processes, after a fit of force constants to given forces (18 atoms, 441 three-phonon q-points): 2.5 min on 16 vCPUs (Intel Xeon).", "Together these used 6.1 vCPU-hours."]}}